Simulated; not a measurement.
{"formula": "CaY2Ag", "space_group": "P4mm", "property": "a calculation that gave no result", "of": {"calculation": "magnetocrystalline anisotropy", "settings": {"functional": "r2SCAN", "self-consistent": false}}, "method": {"name": "magnetocrystalline anisotropy, for the crystal as relaxed in r²SCAN", "program": "dft"}, "notes": ["The remaining notes are on the crystal's structure and ground state.", "r²SCAN can give a metal moments that are too large, or that the real one lacks, and can choose the wrong order."], "structure": {"cell": {"a": 3.656, "c": 9.084}, "sites": [["Ca", "1a", 0, 0, 0], ["Y", "1a", 0, 0, 0.4002], ["Y", "1b", 0.5, 0.5, 0.6704], ["Ag", "1b", 0.5, 0.5, 0.2164]], "relaxed_in": "r²SCAN", "starting_structure": "a calculated one from the Alexandria database"}, "ground_state": {"method": "r²SCAN", "program": "dft", "energy_above_hull_meV_per_atom": 56, "magnetic_order": "ferromagnetic"}, "notes_on_the_results": {"notes": ["The anisotropy is not settled, since the spins' response to spin–orbit coupling could not be solved."]}, "run_times": {"this_calculation": ["r²SCAN single point with force-theorem magnetic anisotropy, stopped by an error (4 atoms, 432 k-points, spin-polarised): 31 s on 16 vCPUs (AMD EPYC)."]}}